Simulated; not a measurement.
{"step": "(CH3)3CNH2* → (CH3)3CNH* + H*", "covered_by": "PF3*, 4 in the cell, or 3.6 a nm²", "face": "Mo(110)", "about": "Part of a network of reactions for the thermal atomic layer deposition of Mo on itself. The slab was cut from the crystal at rev-vdW-DF2's lattice (a = 3.149 Å), and is 6.7 Å thick, with its lowest 50% of atoms held. In rev-vdW-DF2's tests of this slab with Cl, CO and an adatom, a finer k-mesh than the energies' moved an energy of adsorption by up to 0.03 eV (1.5%), a wider cell (where the site was the same) by 0.02 eV (0.8%), and more held layers by 0.02 eV (0.9%), where the percentages are of those energies' mean size. ", "method": "Plane-wave PAW DFT in our DFT code. rev-vdW-DF2 made the structures and vibrations, from starts that learned potentials proposed, and r²SCAN+rVV10, optB88-vdW and RPBE are single points on those structures. optB88-vdW is close kin to rev-vdW-DF2, so their agreement shows little. RPBE has no dispersion, so it binds large fragments too weakly, to the slab and to each other. A star marks what is adsorbed. Energies are electronic, with no zero-point energy unless they say so. PET-MAD ran with D3 dispersion. The slab is Mo64, with its lowest 32 atoms held, in a cell of 1.12 nm² by 25 Å, with a dipole correction. Its k-mesh is 2×2 shifted for structures and 3×3 for energies, which are extrapolated from a Gaussian smearing of 0.2 eV. Each energy had a search for lower electronic states. rev-vdW-DF2's also tested for a magnet, and the other methods have spin only where it found one. In a bond or a structure the slab's atoms are marked (s) and the layer's (l), and z is from the slab's highest atom under the layer alone. Atoms count as bonded within 1.22 times the sum of their covalent radii plus 0.1 Å, and hollows of different stacking aren't told apart. Wavenumbers are with the slab held still, so by the reduced mass the stretch of a bond to one of its atoms is too low, by up to about half where that atom is much the lighter. The layer is held still too, so the stretch of a heavy atom's bond to one of its light atoms can be several times too low. The layer's copies are spectators, and whatever the equation names is added to them. Every structure has that same count, which stay whole on the slab but are arranged anew, and its energy is taken against the layer alone, as its own search arranged it, which needn't be the lowest way. What is added can squeeze the spectators into the rest of a small cell, which can cost more than on a wide face at this coverage. Only a metal atom that is added, bare or in a complex, may bond to spectators, and not if one of its ligands is their like. Any other bond to one counts as another species, and so as another step. Whether such a layer would form, or last at a process's temperature, isn't tested here. Each reactant and product is at its lowest found, in a cell of its own with the whole layer.", "the_layer_alone_in_rev-vdW-DF2": {"copies_by_their_bonds": {"P to 2 Mo": 4}}, "search": "The learned potential PET-MAD began 18 scans and 40 guesses with the bonds half made, tried tops in 64 further arrangements of the spectators, and refined the lowest. DFT tried 3 of its lowest paths, and a lower one may exist. Moves between sites, of the spectators too, are taken to be faster than the step.", "known_errors": ["Against 15 barriers of small molecules on Ru, Rh, Ir and NiAl, derived from measurements (three are those of functionals that match molecular beams, one of them RPBE), the mean absolute error was 0.41 eV (46% of the mean size) in rev-vdW-DF2, 0.50 (55%) in r²SCAN+rVV10, 0.35 (39%) in optB88-vdW and 0.16 (18%) in RPBE. On average rev-vdW-DF2 put the 7 from the gas 0.56 eV (77%) too low, the 5 splittings on the surface 0.29 eV (31%) too low and the 3 recombinations 0.28 eV (22%) too high. In rev-vdW-DF2, 29 differences between them of over 0.2 eV (0.87 on average) were 58% off, and 86% had the right sign. So rev-vdW-DF2 missed our pass mark (0.2 eV and 25%, with differences under 50% off and 85% right in sign). RPBE met it. Trends between faces are barely tested. No measured case had a halogen, a precursor or a large ligand, or was on Mo or a silicide.", "That check is of clean faces. Among spectators only two values were checked, water's binding among O on Ru and CO's barrier to burning among O on Rh (with 0.44 of a layer, against the measured 0.5), and the mean absolute error was 0.18 eV (20% of the mean size) in rev-vdW-DF2, 0.33 (37%) in r²SCAN+rVV10, 0.18 (21%) in optB88-vdW and 0.27 (30%) in RPBE. These are too few for a pass.", "A lower arrangement may exist. A fragment that is no step's reactant has seldom had such a start.", "Of 161 random states and tops on covered faces, a search twice as long from another seed found one lower by over 0.1 eV for 29 (18%), by 1.12 eV at most, and only a higher one for 25. It found one for 1 of the 2 that had none.", "In 14 random cases with no spin in the narrower cells, VASP's r²SCAN+rVV10 gave the saddles' heights over their two ends within 0.008 eV of this program's on average (1.0% of their mean size), and 0.04 eV at worst."], "outcome": "The top is a saddle that was converged on DFT's forces, with a negative curvature along its mode. DFT relaxations from its two sides gave the structures before and after it. Those could stop at 0.05 eV/Å, so either may be a shelf and no true minimum.", "top_above_the_reactants_eV": {"covered": {"rev-vdW-DF2": 0.86, "r²SCAN+rVV10": 0.83, "optB88-vdW": 0.95, "RPBE": 1.12, "range": "0.29 eV, 31% of their mean size (0.12 eV without RPBE)"}, "clean": {"rev-vdW-DF2": 0.67, "r²SCAN+rVV10": 0.68, "optB88-vdW": 0.75, "RPBE": 0.92}}, "top_above_the_free_molecule_eV": {"covered": {"rev-vdW-DF2": -0.85, "r²SCAN+rVV10": -1.01, "optB88-vdW": -0.93, "RPBE": 0.85, "range": "1.86 eV, 204% of their mean size (0.16 eV without RPBE)", "signs": "differ, but only by RPBE's"}, "clean": {"rev-vdW-DF2": -0.67, "r²SCAN+rVV10": -0.81, "optB88-vdW": -0.65, "RPBE": 0.56}}, "rise_of_the_top_from_the_clean_face_eV": {"rev-vdW-DF2": -0.19, "r²SCAN+rVV10": -0.2, "optB88-vdW": -0.28, "RPBE": 0.29, "range": "0.57 eV, 238% of their mean size (0.09 eV without RPBE)", "signs": "differ, but only by RPBE's"}, "rates": {"about": "By transition-state theory, at kT/h over the highest in free energy of the top and the two sides, with no tunnelling, diffusion or count of equivalent paths. Where two fragments meet, a constant is per site, and is to be multiplied by both coverages. The adsorbate's atoms vibrate harmonically on a rigid slab, with imaginary modes and those under 50 cm⁻¹ raised to that, which understates the entropy of what is loosely bound. They leave out the layer's own vibrations and the entropy of its arrangements. The products apart have no energy here, so no rise to them is counted.", "°C": [200, 300, 400], "forward": {"rev-vdW-DF2_zero_point_change_to_the_top_eV": -0.19, "rev-vdW-DF2_prefactor_over_the_top_at_300_°C_per_s": "3.8e+12", "log10_rate_constant_per_s": {"rev-vdW-DF2": [5.3, 6.6, 7.6], "r²SCAN+rVV10": [5.6, 6.9, 7.8], "optB88-vdW": [4.4, 5.9, 6.9], "RPBE": [2.6, 4.4, 5.6], "range": [3.0, 2.5, 2.2], "range_without_RPBE": [1.2, 1.0, 0.9]}}, "from_the_gas": {"about": "Of an ideal gas that is trapped at every collision, and then either leaves or takes this step, on 15 sites a nm². It assumes a free way to where the path begins, which may be a ready hole in the layer, so the real chance may be orders of magnitude lower.", "collisions_per_site_and_s_at_10_Pa": [9400.0, 8600.0, 7900.0], "log10_chance_per_collision_if_the_way_in_is_free": {"rev-vdW-DF2": [0.0, 0.0, 0.0], "r²SCAN+rVV10": [0.0, 0.0, 0.0], "optB88-vdW": [0.0, 0.0, 0.0], "RPBE": [-13.2, -11.7, -10.7], "range": [13.2, 11.7, 10.7], "range_without_RPBE": [0.0, 0.0, 0.0]}}}, "in_rev-vdW-DF2": {"apart": {"(CH3)3CNH2*": "N to 1 Mo", "H*": "H to 3 Mo"}, "along_the_path": {"before": {"eV_against_the_top_on_the_structures_mesh": -0.58, "parting_N14–H16_Å": 1.03, "bonded": "N to 1 Mo"}, "top": {"eV_against_the_top_on_the_structures_mesh": 0.0, "parting_N14–H16_Å": 1.37, "bonded": "N to 2 Mo; H to 1 Mo"}, "after": {"eV_against_the_top_on_the_structures_mesh": -1.19, "parting_N14–H16_Å": 2.28, "bonded": "N to 2 Mo; H to 3 Mo"}}, "at_the_top": {"bonds_to_the_slab_Å": {"N14–Mo(s)": [2.26, 2.38], "H16–Mo(s)": [1.89]}, "own_bonds_Å": {"C1–C5": 1.53, "C5–C6": 1.53, "C5–C10": 1.52, "C5–N14": 1.52}, "bader_charge_e": -0.21, "bader_charges_e": {"C1": 0.02, "C5": 0.3, "C6": 0.01, "C10": -0.04, "N14": -1.05}, "work_function_eV": {"the_layer_alone": 5.43, "with_it": 4.9}, "wavenumbers_cm-1": "1302i 86 92 125 162 176 225 231 284 294 354 381 449 455 523 604 736 830 897 908 934 967 1014 1018 1147 1187 1209 1291 1351 1353 1377 1389 1426 1428 1438 1452 1460 1577 2738 2850 2953 2957 3013 3017 3025 3040 3052 3256", "to_the_nearest_spectators_Å": ["H15–F(l) 1.99", "H7–F(l) 2.31", "H13–F(l) 2.67"], "structure_Å": "C1 0.00 0.00 4.03; H2 0.31 1.02 4.29; H3 -0.98 0.06 3.53; H4 -0.12 -0.57 4.96; C5 1.04 -0.68 3.13; C6 2.41 -0.69 3.84; H7 3.20 -1.02 3.16; H8 2.66 0.31 4.21; H9 2.38 -1.38 4.70; C10 0.59 -2.09 2.77; H11 1.38 -2.60 2.16; H12 -0.39 -2.06 2.25; H13 0.47 -2.72 3.66; N14 1.20 0.16 1.88; H15 1.62 1.04 2.22; H16 0.12 0.92 1.54; Mo(s) 2.46 -0.21 0.04; Mo(s) -0.23 -0.09 -0.01; F(l) 2.58 2.60 2.99; F(l) 3.70 -3.24 2.75; F(l) 1.70 -5.08 3.44"}}, "doubts": ["The barrier to getting through the layer from the gas has no estimate here, and may be what limits this step."], "run_times": ["a search for a fragment's layers with the learned potential PET-MAD (100 atoms): 1,724 s on 16 vCPUs (AMD EPYC).", "anneals by molecular dynamics, and relaxations with a learned potential, and not DFT (80 atoms): 136 s on one shared H100.", "relaxations with a learned potential, and not DFT (80 atoms): 2 s on one shared H100.", "rev-vdW-DF2 relaxation of a slab in our DFT code, 4 runs (80 atoms): 126 to 213 s each on 16 vCPUs (AMD EPYC).", "rev-vdW-DF2 single point on a slab in our DFT code, with a search for lower electronic states, 4 runs (80 to 96 atoms): 33 to 426 s each on 16 vCPUs (AMD EPYC).", "a search for a fragment's poses with the learned potential PET-MAD (80 atoms): 191 s on 16 vCPUs (AMD EPYC).", "a search for a step's saddles with the learned potential PET-MAD, 2 runs (80 to 96 atoms): 655 to 1,296 s each on 16 vCPUs (AMD EPYC).", "a search for a fragment's poses among spectators with the learned potential PET-MAD (96 atoms): 427 s on 16 vCPUs (AMD EPYC).", "rev-vdW-DF2 search for a saddle and its ends in our DFT code, with the learned potential PET-MAD choosing the steps (96 atoms): 1,235 s on 16 vCPUs (AMD EPYC).", "r²SCAN+rVV10 single point on a slab in our DFT code, with a search for lower electronic states, 2 runs (80 to 96 atoms): 197 to 241 s each on 16 vCPUs (AMD EPYC).", "optB88-vdW single point on a slab in our DFT code, with a search for lower electronic states, 2 runs (80 to 96 atoms): 75 to 91 s each on 16 vCPUs (AMD EPYC, Intel Xeon).", "RPBE single point on a slab in our DFT code, with a search for lower electronic states, 2 runs (80 to 96 atoms): 63 to 65 s each on 16 vCPUs (AMD EPYC).", "rev-vdW-DF2 force constants of an adsorbate by finite differences in our DFT code, 3 runs (96 atoms): 567 to 977 s each on 16 vCPUs (AMD EPYC, Intel Xeon)."]}